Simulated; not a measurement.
{"formula": "VNICl3", "space_group": "P-1", "property": "effective masses", "method": {"name": "r²SCAN+U+rVV10 without spin–orbit coupling or phonons, as the bare bands' conductivity masses, averaged over each edge's carriers at 300 K", "program": "The DFT code and BoltzTraP2 26.3.1", "known_error": "We have no test on bands as narrow as its electrons', whose masses depend strongly on the functional and the U, and whose real carriers often hop as small polarons."}, "notes": ["A carrier's mass is the harmonic mean over directions.", "The distance to the next band is the least at one k-point, among the states within 0.1 eV of the edge.", "A density-of-states mass gives the effective density of states at 300 K, and can lie under the conductivity mass where a band isn't parabolic.", "Spin–orbit coupling on its heavy atoms can change the masses markedly.", "Values are capped at 50 mₑ. A heavier mass is only rough, and the interpolation's noise can make it far too light.", "Coordinates of k are in the reciprocal axes of the conventional cell.", "The remaining notes are on the crystal's structure and ground state.", "In our tests on five chlorides and bromides, the gap in r²SCAN with a U was up to 1.5 eV too narrow."], "caution": "Some of these results are doubtful; see the notes after them.", "values": {"electron_mass_mₑ": 27, "electron_masses_by_direction_mₑ": {"at 13° from [01−1]": 15, "at 27° from [10−1]": 32, "at 13° from [111]": "over 50"}, "electron_density_of_states_mass_mₑ": 22, "effective_density_of_conduction_states_at_300_K_per_cm3": 2.6e+21, "conduction_bottom_at": "Γ", "distance_to_the_next_conduction_band_eV": 0.0, "hole_mass_mₑ": 2.8, "hole_masses_by_direction_mₑ": {"at 4° from b": 1.1, "at 16° from [1−11]": 7.5, "at 25° from a": 14}, "hole_density_of_states_mass_mₑ": 6.4, "effective_density_of_valence_states_at_300_K_per_cm3": 4.1e+20, "valence_top_at": "near k = (0.13, 0.55, 0.25)", "distance_to_the_next_valence_band_eV": 0.04}, "structure": {"cell": {"a": 5.899, "b": 7.602, "c": 8.253, "alpha": 61.32, "beta": 86.58, "gamma": 73.02}, "sites": [["V", "2i", 0.2421, 0.0322, 0.3502], ["N", "2i", 0.1937, 0.9155, 0.2416], ["I", "2i", 0.2071, 0.6922, 0.1813], ["Cl", "2i", 0.1521, 0.7695, 0.6412], ["Cl", "2i", 0.2829, 0.3297, 0.1091], ["Cl", "2i", 0.3629, 0.1565, 0.5751]], "relaxed_in": "r²SCAN+U+rVV10 (U = 1 eV on V)", "starting_structure": "a measured one from the Crystallography Open Database"}, "ground_state": {"method": "r²SCAN+U+rVV10", "program": "dft", "energy_above_hull_meV_per_atom": 368, "magnetic_order": "none"}, "notes_on_the_results": {"notes": ["Electrons, whose edge lies at Γ: 14.9 mₑ at 13° from [01−1], 32.5 at 27° from [10−1] and 75 at 13° from [111], with a harmonic mean of 27.0. Their density-of-states mass, with all bands and valleys, is 21.8 mₑ. At the edge's own wavevector, the next band lies 0.07 eV higher. Among the states within 0.1 eV of the edge, that vertical distance falls to zero.", "With spin–orbit coupling the conduction bottom is at a point near k = (0.17, 0.17, −0.17), so the electrons' masses may differ from these."]}, "run_times": {"this_property": ["r²SCAN+U+rVV10 single point with band energies, 6 runs (12 atoms, 144 k-points): from 7 s (bands at 2 k-points) to 28 s (bands at 88 k-points) on 16 vCPUs, summing to 1.9 min.", "BoltzTraP2, band interpolation and Boltzmann transport (12 atoms, 6 bands, 620 irreducible k-points): 7 s on 4 vCPUs (AMD EPYC).", "Together these used 32 vCPU-minutes."]}}